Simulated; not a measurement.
{"formula": "HfVAu4", "space_group": "P4/mmm", "property": "Mössbauer parameters", "of": {"nucleus": "197Au"}, "method": {"name": "r²SCAN", "program": "dft", "known_error": "Those of linear gold(I) were 11 to 38% too small, and those of square-planar gold(III) up to 1.9 mm/s off, most of all where the measured one is near zero. These runs use the DFT code's usual PAW data, as the ground state did."}, "notes": ["The hyperfine field rests on the calculated magnetic order, leaves out its orbital and dipolar parts, which can be as large, and isn't given as a value. It has hardly been tested at this nucleus, and may be several times off.", "Spin–orbit coupling is left out, which can move the gradients at and beside Hf and Au. In our tests it moved some heavy elements' by next to nothing, and Bi's in Bi₂Se₃ by over half.", "The gradients are those of the magnetic state, whose order, uneven filling of the orbitals or slight distortion can give a site a gradient or an asymmetry that the structure's symmetry forbids.", "The line was fitted to shifts from −1.47 to +2.45 mm/s, so one outside that range may be further off.", "The remaining notes are on the crystal's structure and ground state.", "r²SCAN can give a metal moments that are too large, or that the real one lacks, and can choose the wrong order."], "caution": "The crystal's structure or ground state is in some doubt; see the notes after the results.", "values": {"sites": {"Au1": {"isomer_shift_mm_per_s": null, "quadrupole_splitting_mm_per_s": -1.69, "Vzz_1e21_V_per_m2": -16.0, "asymmetry": 0.02, "Vzz_axis": "along c (along its bonds to Au and Hf)", "contact_hyperfine_field_T": null}, "Au2": {"isomer_shift_mm_per_s": null, "quadrupole_splitting_mm_per_s": -0.73, "Vzz_1e21_V_per_m2": -6.89, "asymmetry": 0.17, "Vzz_axis": "along c (along its bonds to Au and V)", "contact_hyperfine_field_T": null}}}, "structure": {"cell": {"a": 3.503, "c": 8.607}, "sites": [["Hf", "1a", 0, 0, 0], ["V", "1d", 0.5, 0.5, 0.5], ["Au", "2g", 0, 0, 0.3389], ["Au", "2h", 0.5, 0.5, 0.1696]], "relaxed_in": "r²SCAN", "starting_structure": "a calculated one from the Open Quantum Materials Database"}, "ground_state": {"method": "r²SCAN", "program": "dft", "energy_above_hull_meV_per_atom": 8, "magnetic_order": "antiferromagnetic"}, "notes_on_the_results": {"notes": ["The parameters are for atoms at rest. Velocities are for the γ ray of 77.3 keV. The splitting has the sign of eQVzz, for the ground level's tabulated quadrupole moment Q of +547 mb (Stone, IAEA, INDC(NDS)-0833, 2021). A site's number counts its element's sites in the structure's order.", "At Au1 the isomer shift comes out as +3.05 mm/s.", "At Au1 the calculation gives a contact hyperfine field of zero.", "At Au2 the isomer shift comes out as +4.09 mm/s.", "At Au2 the calculation gives a contact hyperfine field of size 28.0 T.", "By Löwdin's projections in the DFT code, Au1's d orbitals hold 9.65 electrons, and dxy + dx²−y² − (dxz + dyz)/2 − dz² is +0.06, with z along the axis of Vzz; Au2's d orbitals hold 9.55 electrons, and dxy + dx²−y² − (dxz + dyz)/2 − dz² is +0.02, with z along the axis of Vzz. These counts move charge from anions to cations, so they compare only between sites with like neighbours, and to about 0.03 electron. A positive imbalance makes Vzz more positive, but uneven p orbitals, which aren't counted, often outweigh it.", "The isomer shift is against a source in Pt, from the density at the nucleus by a straight line that is fitted to the measured shifts of 12 sites. It misses those by nearly a fifth of their range, so the shift isn't given as a value.", "The remaining notes are on the crystal's structure and ground state.", "In its magnetic order, a distortion strains the crystal by up to 0.9%, which is averaged out in the structure that is given."]}, "run_times": {"this_property": ["r²SCAN single point with electric field gradients (12 atoms, 900 k-points, spin-polarised): 98 s on 16 vCPUs (Intel Xeon).", "r²SCAN single point with electric field gradients on a coarser k-mesh as a check (12 atoms, 400 k-points, spin-polarised): 86 s on 16 vCPUs (Intel Xeon).", "r²SCAN single point (12 atoms, 400 k-points, spin-polarised): 27 s on 16 vCPUs (AMD EPYC).", "Together these used 56 vCPU-minutes."]}}